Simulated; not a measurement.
{"property": "migration barrier, by several methods", "host": "CdTe", "host_structure": "zinc-blende", "defect": "interstitial Mn", "charge": 2, "unpaired_electrons": 5, "definition": "The highest point of the lowest path that was found on which the guest can travel without end in at least one direction, counted from the defect's lowest form (a form is a relaxed local minimum), at a fixed charge and spin. As for diffusion in equilibrium, the path needn't pass through that form, though a guest that starts there has to get out of it first. The guest may take a host atom's site while that atom stays beside it (within 3.3 Å for the lowest form, unless the path has a lower one, and about 4.7 Å on the way, or 0.3 Å more in the larger cell). It leaves out the energy to form the defect, and any trapping at others. That path is r²SCAN's, for travel in all three dimensions. A rough first look in r²SCAN tried the charges +3, +2, +1 and 0, and set aside +3 and 0, for which it had no lowest form that held its carriers. This one was taken as the lowest of the rest over part of the gap. It needn't be the stable one at a given Fermi level.", "in_every_method": "The structures are r²SCAN's, in fixed supercells on the host's r²SCAN lattice, and the other methods' values are at those. A method shares the doubts of those that it builds on. There is no zero-point, thermal or spin–orbit term, and the two functionals have no added dispersion term. The number of unpaired electrons is held. A charged cell has a uniform background, and no correction, which would nearly cancel in a barrier.", "check_against_measurements": "Only the two functionals were set against measurements of anything like this defect. The search can miss a lower form or path, which no later method would mend, and a measured barrier can include trapping or be along a harder direction.", "methods": [{"method": "r²SCAN", "program": "dft", "how": "Plane-wave PAW DFT, on the host's r²SCAN lattice, with the supercell fixed and all atoms free. Forms were relaxed from many starts and joined by climbing-image elastic bands, in r²SCAN at 420 eV, in 64 sites with 2×2×2 k-points. The search then went on from its low forms and hops in 128 sites with one mean-value k-point. In all it took 44 relaxations and 11 bands in r²SCAN. r²SCAN's barrier is from single points on the deciding structures, at 520 eV with 2×2×2 k-points. Those runs were made earlier, and aren't among the times below.", "known_error": "It missed 10 loosely measured barriers of interstitials, most in nitrides, by 0.43 eV on average (at worst 1.15 too low).", "doubts": ["Some of these results are doubtful; see the notes after them."], "barrier_eV": 0.6, "notes_on_the_results": {"doubts": ["The lowest form's or the saddle's largest moves, in the smaller cell and then in HSE06, add up to over 0.8 Å, so HSE06's value is less sure. That was in the earlier runs, in which HSE06 also relaxed the structures."]}}, {"method": "HSE06", "program": "dft", "how": "r²SCAN's value, plus the change from r²SCAN to HSE06 in self-consistent single points, in 64 sites at 520 eV with 2×2×2 k-points.", "known_error": "With its own structures it did about as well as r²SCAN on those.", "barrier_eV": 0.56}, {"method": "RPA+ on r²SCAN's orbitals", "program": "dft", "how": "r²SCAN's value, plus the change from r²SCAN to exact exchange with random-phase correlation and a local short-range correction, evaluated once on r²SCAN's orbitals. That is for the whole cell of 64 sites at 500 eV, without the cores' correlation, at the one k-point (½, ½, 0).", "known_error": "It wasn't checked on this sort of defect, and was no nearer than r²SCAN to other guests' measured barriers. Another k-point moved its change by up to 0.24 eV in a test with a small gap, and by 0.03 or less in four others.", "barrier_eV": 0.57, "each_run_with_its_scf": ["100.2 minutes on 60 vCPUs, with 57 GiB", "125.4 minutes on 60 vCPUs, with 57 GiB"]}, {"method": "RPA+ on HSE06's orbitals", "program": "dft", "how": "HSE06's value, plus the change from HSE06 to exact exchange with random-phase correlation and a local short-range correction, evaluated once on HSE06's orbitals. That is for the whole cell of 64 sites at 500 eV, without the cores' correlation, at the one k-point (½, ½, 0).", "known_error": "It wasn't checked on this sort of defect, and was no nearer than r²SCAN to other guests' measured barriers. Other k-points moved its change by up to 0.05 eV in five hops in Si and Ge.", "barrier_eV": 0.56, "each_run_with_its_scf": ["70.9 minutes on 60 vCPUs, with 71 GiB", "158.4 minutes on 60 vCPUs, with 71 GiB"]}, {"method": "CCSD(T) embedded in RPA+", "program": "dft", "how": "The value in RPA+ on HSE06's orbitals, plus the change when coupled cluster with singles, doubles and perturbative triples replaces it for a region around the defect, in the same cell and at the same k-point. It keeps about 8 to 11 virtual natural orbitals for each occupied one, with an MP2 correction for more. The rest of the crystal stays in RPA+.", "known_error": "It wasn't checked on this sort of defect, and was no nearer than r²SCAN to other guests' measured barriers. A larger region or more virtual orbitals moved it by up to 0.03 eV in five simple closed-shell hops.", "why_null": "It wasn't run, since a region of whole shells, with all the nearest neighbours of the atoms that change, would have over about 33 occupied orbitals, the limit that was set for these machines' memory.", "barrier_eV": null}], "structures": {"about": "r²SCAN's places in the smaller cell, in Å, of the atoms near the change, at the minimum and then at the saddle, where like atoms are paired by nearness. The saddle needn't lie beside the minimum, so the arrows needn't show a single hop, and an atom's periodic image may be nearer to the guest than the place that is shown.", "unit_cell_ang": [[6.557, 0.0, 0.0], [0.0, 6.557, 0.0], [0.0, 0.0, 6.557]], "supercell_ang": [[0.0, 0.0, 13.115], [13.115, 0.0, 0.0], [0.0, 13.115, 0.0]], "atoms": ["Mn 0.00 0.00 0.00 → 1.52 -1.63 1.64", "Te 1.61 -1.60 -1.61 → 1.62 -1.64 -1.52", "Te -1.60 1.62 -1.61 → -1.65 1.66 -1.65", "Te -1.62 -1.61 1.60 → -1.53 -1.63 1.64", "Te 1.61 1.61 1.62 → 1.62 1.53 1.64", "Cd -0.01 -3.42 0.00 → -0.17 -3.45 -0.18", "Cd -0.01 0.00 3.42 → -0.17 0.18 3.45", "Cd 3.42 0.00 0.01 → 3.42 0.13 -0.13", "Cd 3.29 -3.29 3.30 → 3.42 -3.40 3.40", "Te 1.65 -4.92 1.66 → 1.62 -4.79 1.63", "Te 1.65 -1.66 4.93 → 1.62 -1.63 4.80"]}, "run_times": ["r²SCAN single point, in the DFT code, 2 runs (65 atoms): 112 to 125 s each on 16 vCPUs (AMD EPYC).", "HSE06 single point, in the DFT code, 2 runs (65 atoms): 815 to 989 s each on 16 vCPUs (AMD EPYC).", "RPA+ single point on r²SCAN's orbitals, in the DFT code, 2 runs (65 atoms): 6,012 to 7,527 s each on 60 vCPUs (Intel Xeon).", "RPA+ single point on HSE06's orbitals, in the DFT code, 2 runs (65 atoms): 4,254 to 9,503 s each on 60 vCPUs (AMD EPYC, Intel Xeon)."]}